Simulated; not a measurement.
{"formula": "Sc2TiCo2", "space_group": "Immm", "property": "plasma frequency and Fermi velocity", "method": {"name": "r²SCAN", "program": "The DFT code and BoltzTraP2 26.3.1", "known_error": "In our tests on 28 metals, its plasma frequencies missed the measured ones by 13% in the median and were mostly too high, most of all in the magnets Fe and FeSn, at 1.7 and 2.6 times the measured."}, "notes": ["BoltzTraP2 interpolated the bands from 16583 irreducible k-points. The sums over the Fermi surface are at 300 K, without spin–orbit coupling, averaged over magnetic domains. The plasma frequency is Drude's, unscreened. All electrons are taken to have one mean free path λ, which isn't calculated. Correlations that make electrons heavier are left out.", "These are the figures of the magnetic order that is given, and can change much with that order.", "The remaining notes are on the crystal's structure and ground state.", "r²SCAN puts the magnetic metals Cr, Fe and Co too low in energy beside many of their compounds, so one that has been made can seem unstable, most of all where that element is among its competing phases."], "caution": "The crystal's structure or ground state is in some doubt; see the notes after the results.", "structure": {"cell": {"a": 3.724, "b": 5.275, "c": 8.343}, "sites": [["Sc", "4i", 0, 0, 0.2958], ["Ti", "2b", 0, 0.5, 0.5], ["Co", "4g", 0, 0.2834, 0]], "relaxed_in": "r²SCAN", "starting_structure": "a calculated one from the Alexandria database"}, "values": {"plasma_frequency_eV": 2.61, "rms_fermi_velocity_1e5_m_per_s": 2.68, "resistivity_times_mean_free_path_1e-16_ohm_m2": 21.7, "lowest_plasma_frequency_eV": 1.5, "highest_plasma_frequency_eV": 3.4, "resistivity_times_mean_free_path_along_best_axis_1e-16_ohm_m2": 14.9, "resistivity_times_mean_free_path_along_worst_axis_1e-16_ohm_m2": 53.5}, "ground_state": {"method": "r²SCAN", "program": "dft", "energy_above_hull_meV_per_atom": 122, "magnetic_order": "antiferromagnetic", "kind_of_order_is_decided_in_this_method": false}, "notes_on_the_results": {"notes": ["The plasma frequency is 3.40 eV along b, 2.59 along a and 1.50 along c, with a root mean square of 2.61. On their own k-mesh, these sums have 0.60 states per eV and atom at the Fermi level.", "The resistivity times λ is 14.9 × 10⁻¹⁶ Ω m² along b, 19.0 along a and 53.5 along c, with a harmonic mean of 21.7.", "The remaining notes are on the crystal's structure and ground state.", "The magnetic order is undecided, since the lowest states are too close to rank with confidence. DFT often gives a metal weak moments that the real one lacks, so this one's may not be real."]}, "run_times": {"this_property": ["r²SCAN single point with band energies, 52 runs (10 atoms, 588 k-points, spin-polarised): from 43 s (bands at 138 k-points) to 88 s (bands at 638 k-points) on 16 vCPUs (AMD EPYC), summing to 58 min.", "BoltzTraP2, band interpolation and Boltzmann transport, 4 runs (10 atoms, 16 bands): from 5 s (138 irreducible k-points) to 41 s (2,707 irreducible k-points) on 4 vCPUs (Intel Xeon), summing to 61 s.", "BoltzTraP2, band interpolation and Boltzmann transport, 2 runs (10 atoms, 16 bands): 2.4 min (7,507 irreducible k-points) and 14 min (16,583 irreducible k-points) on 32 vCPUs.", "Together these used 24 vCPU-hours."]}}